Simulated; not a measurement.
{"formula": "LiGdUF8", "space_group": "I-4", "property": "Bader charges", "method": {"name": "r²SCAN+U (U = 1 eV on uranium), with Bader's analysis of the density", "program": "our DFT code", "known_error": "In our tests on over 100 crystals, our DFT code's and VASP's mean charges of an element differed by 0.01 e in the median, and by about 0.3 e at most, in perchlorates, where our DFT code's match a calculation with all the electrons."}, "notes": ["Sites are numbered by element in the order of the structure's list, and are given only where an element's atoms differ by 0.05 e or more.", "A Bader charge is not an oxidation state: in a salt it's usually smaller, and in an alloy it also counts how the atoms share the space.", "Our own script averages the atoms' charges, and gives any maximum of the density on a bond between two like atoms of a non-metal or metalloid to those atoms.", "The values leave out spin–orbit coupling.", "The remaining notes are on the crystal's structure and ground state.", "The ground state's moments on uranium are the spins alone, without the orbital moments that spin–orbit coupling brings. The real moments on uranium, and their order, may be quite different, or they may vanish.", "In our tests on UO₂, CeO₂ and CeF₃, the gap in r²SCAN+U was about 1 to 3 eV too narrow (against the measured gaps in Chen and Kaltsoyannis, J. Phys. Chem. C 126, 11426, 2022; Lukens et al., Chemical Science, 2023; and Itoh et al., Journal of Luminescence, 2009).", "With spin–orbit coupling a gap in r²SCAN+U is usually too narrow, so it needn't be nearer the real one than the gap without.", "r²SCAN+U can choose the wrong magnetic order, or give one to a crystal that really has none."], "caution": "The crystal's structure or ground state is in some doubt; see the notes after the results.", "structure": {"cell": {"a": 5.327, "c": 10.954}, "sites": [["Li", "2a", 0, 0, 0], ["Gd", "2c", 0, 0.5, 0.25], ["U", "2b", 0, 0, 0.5], ["F", "8g", 0.1598, 0.2803, 0.0756], ["F", "8g", 0.173, 0.8006, 0.6637]], "relaxed_in": "r²SCAN+U (U = 1 eV on uranium)", "starting_structure": "a calculated one, made by putting other elements into a structure from the Materials Project or the Crystallography Open Database and relaxing it with the learned potential PET-OMat"}, "values": {"mean_charges_e": {"Li": 0.92, "Gd": 2.36, "U": 2.92, "F": -0.78}, "charges_of_unlike_sites_e": {"F1": -0.8, "F2": -0.76}, "mean_basin_volumes_Å3": {"Li": 3.2, "Gd": 13.8, "U": 15.7, "F": 15.3}}, "ground_state": {"method": "r²SCAN+U", "program": "our DFT code", "energy_above_hull_meV_per_atom": 59, "magnetic_order": "ferrimagnetic", "kind_of_order_is_decided_in_this_method": false}, "notes_on_the_results": {"notes": ["The remaining notes are on the crystal's structure and ground state.", "The magnetic order is undecided, since the lowest states are too close to rank with confidence.", "A distortion to a lower symmetry strains the crystal by up to 0.6% and shifts atoms by up to 0.03 Å, which is averaged out in the structure that is given."]}, "run_times": {"this_property": ["Our DFT code, r²SCAN+U single point with Bader charges (22 atoms, 64 k-points, spin-polarised): 5.3 min on 16 vCPUs (Intel Xeon)."]}}